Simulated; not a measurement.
{"formula": "La6PtO12", "space_group": "R-3", "property": "electronic permittivity and Born charges", "method": {"name": "HSE06 perturbation theory, with the ions held, on the structure from r²SCAN, in its magnetic order and averaged over that order's domains", "program": "dft", "known_error": "In our tests of HSE06 on 15 magnetic insulators, beside four in which it gave no value or didn't finish, the electronic permittivity was typically 6% from the measured one, and no crystal's mean error was much over 10%, except in two compounds of Eu, whose values were 20 and 51% too high, but no tested crystal had a moment on a 4d or 5d metal."}, "notes": ["The indices and the reflectance, at normal incidence, hold well below the gap and above the vibrations, and the polarisability is by Clausius and Mossotti's relation. A single permittivity is a mean over directions, and the single index and the reflectance follow from the mean electronic permittivity. The principal indices are listed lowest first, and the birefringence is their spread.", "Tensors have x along a and y in the plane of a and b, and a Born tensor is that of the atom at its site's listed position, with a row for each direction of the field. An element's sites are numbered in the structure's order.", "The structure's stability wasn't tested in HSE06.", "The remaining notes are on the crystal's structure and ground state.", "The ground state's two gaps alone don't show whether spin–orbit coupling has inverted the bands.", "The magnetic orders were compared without spin–orbit coupling, which is strong on Pt, and can change which is lowest.", "r²SCAN can choose the wrong magnetic order, or give one to a crystal that really has none."], "caution": "Some of these results are doubtful; see the notes after them.", "structure": {"cell": {"a": 10.319, "c": 9.938}, "sites": [["La", "18f", 0.0478, 0.2557, 0.6488], ["Pt", "3a", 0, 0, 0], ["O", "18f", 0.0377, 0.2279, 0.405], ["O", "18f", 0.0432, 0.1802, 0.894]], "relaxed_in": "r²SCAN", "starting_structure": "a calculated one from the Alexandria database"}, "values": {"electronic_permittivity": 5.47, "refractive_index": 2.34, "principal_refractive_indices": [2.262, 2.376, 2.376], "birefringence": 0.114, "reflectance_below_the_gap": 0.161, "electronic_polarisability_Å3_per_formula_unit": 43.6, "electronic_permittivity_tensor": [[5.65, 0, 0], [0, 5.65, 0], [0, 0, 5.12]], "born_charges_e": [{"site": "La", "mean": 4.34, "tensor": [[4.47, 0.34, -0.41], [0.34, 4.32, -0.52], [-0.48, 0.19, 4.23]]}, {"site": "Pt", "mean": 6.78, "tensor": [[7.37, -0.15, 0], [0.15, 7.37, 0], [0, 0, 5.6]]}, {"site": "O1", "mean": -2.89, "tensor": [[-3.24, -0.16, -0.18], [-0.13, -2.75, 0.03], [-0.06, -0.15, -2.68]]}, {"site": "O2", "mean": -2.58, "tensor": [[-1.85, 0.7, -0.25], [0.63, -3.41, 1.1], [-0.4, 1.28, -2.48]]}]}, "ground_state": {"method": "r²SCAN", "program": "dft", "energy_above_hull_meV_per_atom": 51, "magnetic_order": "ferromagnetic"}, "notes_on_the_results": {"notes": ["Where the gap without exact exchange is narrow or closed, as it is here, HSE06's electronic permittivity can be far off.", "Spin–orbit coupling may invert the bands, and these values, which leave it out, could then be far off.", "The remaining notes are on the crystal's structure and ground state.", "A distortion to a lower symmetry strains the crystal by up to 0.5% and shifts atoms by up to 0.06 Å, which is averaged out in the structure that is given.", "Without a U, the gap in r²SCAN of a compound with moments on an open d shell can be several times too narrow.", "By the formula's charges, its Pt has four 5d electrons, and in an octahedron spin–orbit coupling usually leaves such an ion with no moment (J = 0). So the real crystal may well have no moments on Pt, and no order of them. In our tests K₂OsBr₆ and Ba₂YIrO₆ kept their moments even with the coupling, though both are really non-magnetic (Warzanowski et al., doi:10.1103/PhysRevB.108.125120, 2023; and Hammerath et al., arXiv:1707.06027, 2017)."]}, "run_times": {"this_property": ["HSE06 single point (19 atoms, 36 k-points, spin-polarised): 65 s on 16 vCPUs (AMD EPYC).", "HSE06 DFPT permittivity and Born charges with their ground state (19 atoms, 36 k-points, further k-points of its own for the field's response, spin-polarised): 10 min on 32 vCPUs (AMD EPYC).", "Together these used 5.7 vCPU-hours."]}}